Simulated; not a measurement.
{"formula": "Na2LiUO4", "space_group": "I4/mmm", "property": "refractive index and optical absorption", "method": {"name": "r²SCAN+U by independent particles, moved to HSE06's gap, without excitons, local fields, phonons or spin–orbit coupling", "program": "dft", "known_error": "We have no test on magnets, and in our tests on 54 other crystals with direct gaps over 1.2 eV, it missed the refractive index measured below the gap by 3% on average."}, "notes": ["In a magnet one shift for all transitions is crude, and those within an ion's own shell, which colour many such crystals, are missing. With uranium, spin–orbit coupling could lower the edge by anything from almost nothing to about 1.2 eV, and no value from this spectrum is corrected for that. If p, d or f levels of uranium form a band edge, spin–orbit coupling mixes them, which can brighten a weak or forbidden transition, though not one that parity forbids, and can shrink the spread between polarisations. r²SCAN+U misplaces the f levels of uranium, so the transitions from or to them are unreliable.", "Spin–orbit coupling, which is left out, splits a partly filled f shell, and may change the gap and this spectrum markedly.", "The onsets share the error of HSE06's gap. We have no test on such magnets, and in our tests on four magnetic dioxides of actinides HSE06 missed the measured gap by 0.3 eV on average.", "The remaining notes are on the crystal's structure and ground state.", "The ground state's moments on uranium are the spins alone, without the orbital moments that spin–orbit coupling brings. The real moments on uranium, and their order, may be quite different, or they may vanish.", "In our tests on UO₂, CeO₂ and CeF₃, the gap in r²SCAN+U was about 1 to 3 eV too narrow (against the measured gaps in Chen and Kaltsoyannis, J. Phys. Chem. C 126, 11426, 2022; Lukens et al., Chemical Science, 2023; and Itoh et al., Journal of Luminescence, 2009).", "With spin–orbit coupling a gap in r²SCAN+U is usually too narrow, so it needn't be nearer the real one than the gap without.", "r²SCAN+U can choose the wrong magnetic order, or give one to a crystal that really has none."], "caution": "Some of these results are doubtful; see the notes after them.", "values": {"refractive_index_at_long_wavelengths": 1.83, "electronic_permittivity": 3.36, "refractive_index_at_589_nm": 1.87, "refractive_index_at_589_nm_by_polarisation": {"across c": 1.83, "along c": 1.94}, "birefringence_at_long_wavelengths": 0.112, "birefringence_at_589_nm": 0.114, "abbe_number": 37, "onset_of_direct_absorption_at_1_per_μm_eV": 4.75, "onset_above_band_gap_eV": 1.09, "onset_of_direct_absorption_at_10_per_μm_eV": 5.67, "direct_absorption_at_589_nm_per_μm": 0, "efficiency_of_an_ideal_solar_cell_0.5_μm_thick_by_direct_absorption_percent": 0.0}, "structure": {"cell": {"a": 4.528, "c": 10.124}, "sites": [["Na", "4d", 0, 0.5, 0.25], ["Li", "2a", 0, 0, 0], ["U", "2b", 0, 0, 0.5], ["O", "4c", 0, 0.5, 0], ["O", "4e", 0, 0, 0.3026]], "relaxed_in": "r²SCAN+U (U = 1 eV on uranium)", "starting_structure": "a calculated one, made by putting other elements into a structure from the Materials Project or the Crystallography Open Database and relaxing it with the learned potential PET-OMat"}, "ground_state": {"method": "r²SCAN+U", "program": "dft", "energy_above_hull_meV_per_atom": 24, "magnetic_order": "antiferromagnetic"}, "notes_on_the_results": {"notes": ["Every transition is moved up by 1.32 eV, which makes the least direct gap 3.67 eV, as in HSE06. That is also its band gap, to within 0.02 eV.", "The transition across r²SCAN+U's least direct gap is forbidden or nearly so: its Kane energy 2|p|²/m is under 0.01 eV. The first transition at that point whose mean Kane energy is 1 eV or more lies 2.14 eV higher.", "Direct absorption that is under 1 per μm, but can still matter in a thick piece, begins at the least direct gap of 3.67 eV.", "Some polarisation reaches 1 per μm at 4.31 eV, and each has done so by 4.77 eV. But they don't all reach it at once until 5.42 eV. By axis, it is first reached at 4.74 eV across c and 4.31 eV along c.", "Up to 11 eV, the mean ε₂, smoothed by 0.1 eV, has a peak of 5.8 at 8.9 eV.", "The order of its spins splits polarisations that the given structure makes alike, so the spread of the onsets is unsure, and the birefringence may owe something to that order."]}, "run_times": {"this_property": ["HSE06 single point with band energies, 2 runs (16 atoms, 36 k-points, bands at 4 k-points, spin-polarised): 2.0 to 2.5 min each on 16 vCPUs (Intel Xeon).", "PBEsol+U single point, 2 runs (16 atoms, 3×3×3 k-mesh, spin-polarised): 10 s each on 4 vCPUs (Intel Xeon).", "PBEsol+U search for the lowest filling of the orbitals (16 atoms, 3×3×3 k-mesh, spin-polarised, light settings): 10 s on 4 vCPUs (Intel Xeon).", "r²SCAN+U single point with independent-particle optics, 2 runs (16 atoms, 216 k-points, spin-polarised): 24 s (1 k-point for the optics, 47 empty bands) and 6.0 min (70 empty bands, k·p interpolation between the k-points) on 16 vCPUs (Intel Xeon).", "Together these used 2.9 vCPU-hours."]}}